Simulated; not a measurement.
{"formula": "InSn2Sb", "space_group": "I-42d", "property": "relaxed structure and formation energy", "method": {"name": "r²SCAN+rVV10", "program": "dft", "known_error": "On compounds with a large volume per atom in our tests, it missed measured formation enthalpies by 0.06 eV per atom and volumes by 1.7% on average. Its competing phases and elements may have used one too. Put on one zero, their energies agreed within 0.13 meV per atom in nine of ten, but about one magnetic run in fifty ended in another state."}, "notes": ["A learned potential took the relaxation's first steps, and DFT finished it. No distortion of lower symmetry was looked for, except any that an order of spins or orbitals brings, so the crystal may be unstable against one.", "The values with spin–orbit coupling rest on a further run, with no atom moved. All the others leave it out.", "The hull is built from a list of measured and predicted phases of these elements, in the same method. Most of those were relaxed by a learned potential and then loosely by DFT, which in a few left the potential's cell as it was.", "The formation energy is relative to fcc In, grey Sn and rhombohedral Sb.", "Our list of phases has no other structure of this formula, so none was compared."], "caution": "Some of these results are doubtful; see the notes after them.", "values": {"formation_energy_eV_per_atom": 0.013, "energy_above_hull_meV_per_atom": 114, "cohesive_energy_eV_per_atom": 3.08, "band_gap_eV": 0.0, "states_at_fermi_level_per_eV_per_atom": 0.015, "unenhanced_sommerfeld_coefficient_mJ_per_K2_per_mol_of_atoms": 0.03, "density_g_per_cm3": 5.59, "volume_Å3_per_atom": 35.22, "magnetic_order": "none", "formation_energy_with_spin_orbit_eV_per_atom": 0.012, "band_gap_with_spin_orbit_eV": 0.0, "states_at_fermi_level_with_spin_orbit_per_eV_per_atom": 0.02, "dimensions_of_bonding": 3, "is_polar": false, "nearest_neighbours_Å": {"In–Sn": 2.81, "Sn–Sb": 2.87}, "neighbours": {"In": "4 Sn at 2.81 Å [tetrahedron]", "Sn": "2 In at 2.81 Å and 2 Sb at 2.87 Å", "Sb": "4 Sn at 2.87 Å [tetrahedron]"}, "lowest_mixture_of_other_formulas": [{"formula": "InSb", "space_group": "F-43m", "share_of_atoms": 0.5, "formation_energy_eV_per_atom": -0.201, "structure_is_from": "the Materials Project"}, {"formula": "Sn", "share_of_atoms": 0.5}], "energy_above_that_mixture_meV_per_atom": 114}, "structure": {"cell": {"a": 6.555, "c": 13.112}, "sites": [["In", "4a", 0, 0, 0], ["Sn", "8d", 0.2428, 0.25, 0.125], ["Sb", "4b", 0, 0, 0.5]], "relaxed_in": "r²SCAN+rVV10", "before_relaxation": {"source": "a calculated one from the Alexandria database", "space_group": "I-42d", "cell": {"a": 6.666, "c": 13.339}, "sites": [["In", "4a", 0, 0, 0], ["Sn", "8d", 0.2435, 0.25, 0.125], ["Sb", "4b", 0, 0, 0.5]]}}, "notes_on_the_results": {"notes": ["The states at the Fermi level are averaged over about 0.1 eV. The mesh of k-points doesn't resolve so few, so they and the Sommerfeld coefficient are only rough.", "No moments survive from a start with parallel spins.", "Any gap is under 0.05 eV, as the valence and conduction bands touch or nearly do. They are at most 0.01 eV apart.", "With spin–orbit coupling it has no gap, as the valence and conduction bands overlap by at least 0.13 eV.", "Its bands, in r²SCAN+rVV10, touch or overlap only slightly, and that functional can close a real gap."]}, "run_times": {"relaxation_and_ground_state": ["The learned potential PET-MAD, first guess at the structure, which DFT may not use (8 atoms): 10 s on 4 vCPUs (AMD EPYC).", "r²SCAN+rVV10 single point, 3 runs (8 atoms): from 10 s (32 k-points, spin-polarised) to 16 s (147 k-points, spin-polarised, light settings) on 4 vCPUs, summing to 36 s.", "r²SCAN+rVV10 relaxation, 2 runs (8 atoms): 47 s (392 k-points, 3 steps) and 1.7 min (147 k-points, 6 steps) on 4 vCPUs.", "r²SCAN+rVV10 single point with band energies, 4 runs (8 atoms, 144 k-points): from 10 s (bands at 7 k-points) to 50 s (bands at 90 k-points) on 4 vCPUs, summing to 1.8 min.", "r²SCAN+rVV10 single point with band energies (8 atoms, 144 k-points, bands at 279 k-points): 3 s on one H100 GPU.", "r²SCAN+rVV10 single point with density of states (8 atoms, 75 k-points, 600-point k-mesh for the density of states): 37 s on 4 vCPUs (Intel Xeon 6975P-C).", "r²SCAN+rVV10+SOC single point with density of states (8 atoms, 75 k-points, 600-point k-mesh for the density of states): 7 s on one H100 GPU.", "r²SCAN+rVV10+SOC single point with band energies (8 atoms, 75 k-points, bands at 10 k-points): 15 s on 16 vCPUs (Intel Xeon).", "Together these used 27 vCPU-minutes and 11 s of an H100."]}}